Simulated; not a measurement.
{"formula": "Rb2KHoF6", "space_group": "P2_1/c", "property": "lattice thermal conductivity", "of": {"temperature_K": 600}, "method": {"name": "the phonons' Boltzmann equation with three-phonon, four-phonon and isotope scattering, and wave-like tunnelling between branches, on forces from r²SCAN", "program": "Our DFT code, phono3py 4.13 and FourPhonon 1.3, with our own scripts for the force constants", "known_error": "In our tests near 300 K, some in PBEsol, crystals that were too anharmonic for this method or had imaginary modes came out at 0.3 to 4 times the measured value."}, "notes": ["The crystal is taken as perfectly ordered, and any mixing of its elements on one kind of site, as in a solid solution, would usually lower the conductivity, and greatly if their masses differ widely.", "An element's sites are numbered in the order in which the structure lists them.", "Wavevectors q are in the reciprocal axes of the conventional cell.", "Our tests of these vibrations against measurement had no crystal with a partly filled 4f shell in the core.", "The remaining notes are on the crystal's structure and ground state.", "Ho is calculated as trivalent, with its 4f electrons held in the core, so their moment and levels are left out. Its PAW file is pslibrary's, regenerated with an added f projector that was set by agreement with VASP.", "The gap in r²SCAN is usually too narrow, but the 4f levels that are left out, above all Pr's and Tb's, can really lie inside a wide gap, and make the real one narrower still."], "caution": "Some of these results are doubtful; see the notes after them.", "values": {"conductivity_W_per_m_K": null}, "structure": {"cell": {"a": 6.458, "b": 6.621, "c": 11.185, "beta": 124.97}, "sites": [["Rb", "4e", 0.2357, 0.0447, 0.7485], ["K", "2a", 0, 0, 0], ["Ho", "2d", 0.5, 0, 0.5], ["F", "4e", 0.1911, 0.1859, 0.4591], ["F", "4e", 0.2656, 0.7356, 0.4471], ["F", "4e", 0.3628, 0.0358, 0.2743]], "relaxed_in": "r²SCAN", "starting_structure": "a calculated one from the Open Quantum Materials Database"}, "ground_state": {"method": "r²SCAN", "program": "our DFT code", "energy_above_hull_meV_per_atom": 0, "magnetic_order_without_4f_moments": "none"}, "notes_on_the_results": {"notes": ["The conductivity isn't settled, since in displacements as large as thermal motion's at 600 K the cubic forces are 38.7% of the harmonic ones, and we trust force constants of the lattice at rest only up to 30%. The fitted force constants give no imaginary phonon.", "Its phonons' widths are on average 58.0% of their frequencies, counting none as over 100%, where we trust this perturbation theory only up to 8%. Without four-phonon scattering, whose calculated rates are unsure once they are so high, the mean width would be 22.9%. The solution itself came to 0.41 W/(m K), as a mean over directions. That and the figures below may be far off, and count as no values. In our tests, crystals that were too anharmonic mostly came out at 0.4 to 0.9 times their measured conductivities, but CuI at 4 times. The force constants were fitted to the forces in 70 randomly displaced supercells, with Born charges found by perturbation theory in our DFT code with r²SCAN.", "By direction, the solution came to 0.41 W/(m K) along a, 0.41 along b and 0.42 along c.", "The heat capacity is 2.07 MJ/(m³ K). In displacements as large as classical thermal motion's, the cubic forces are 39% of the harmonic ones. The strongest bonds set that figure, which says little of a loosely held atom. Over all the modes, most of which carry little heat, the phonons' widths are on average 58.0% of their frequencies, and would be 22.9% without four-phonon scattering. Four-phonon collisions make 55% of the scattering of those that carry the heat.", "Half of the heat is carried by phonons below 25 cm⁻¹, and nine tenths below 178, in a spectrum that reaches 479 and whose widest gap runs from 242 to 370. Half is carried by free paths of over 1.5 nm, in modes that hold 0.35% of the heat capacity. Half is carried by phonons that are faster than 1.6 km/s, and half by those that live longer than 0.66 ps. These medians follow whichever modes still carry the heat, so more scattering can raise them.", "By frequency, in steps of 25 cm⁻¹ from zero, the shares of the heat are 52, 20, 4, 3, 2, 5, 4, 4 and 2%, with 5% above 225. By branch, counted from the lowest at each wavevector, the first 6 carry 25, 28, 17, 1, 1 and 0%, and the other 54 together 29%.", "These are the 8 modes with the largest shares of the heat on this mesh of 315 wavevectors, each with its number of equivalent wavevectors, its frequency, speed and lifetime, and their joint share: branch 1 at q = (0, 1/7, 0), ×2, 12 cm⁻¹, 1.6 km/s, 6.0 ps, 5.0%; branch 2 at q = (0, 0, 1/5), ×2, 13 cm⁻¹, 1.8 km/s, 5.4 ps, 4.7%; branch 3 at q = (0, 1/7, 0), ×2, 25 cm⁻¹, 3.2 km/s, 1.4 ps, 4.5%; branch 2 at q = (0, 1/7, 0), ×2, 14 cm⁻¹, 1.9 km/s, 2.7 ps, 3.1%; branch 2 at q = (1/9, 0, −1/5), ×2, 14 cm⁻¹, 2.0 km/s, 3.0 ps, 3.1%; branch 2 at q = (1/9, 1/7, −1/5), ×4, 16 cm⁻¹, 1.6 km/s, 2.1 ps, 2.7%; branch 3 at q = (0, 1/7, 1/5), ×4, 35 cm⁻¹, 3.0 km/s, 0.53 ps, 2.4%; branch 3 at q = (1/9, 0, 0), ×2, 25 cm⁻¹, 3.4 km/s, 0.76 ps, 2.4%. The modes nearest Γ also stand for the longer waves that the mesh misses, so their shares, and those of the lowest frequencies, depend on the mesh. The four-phonon rates are sampled at random, so the lifetime and share of a mode that is scattered mostly that way can be far off.", "It would be 21% higher without four-phonon scattering, the same with one isotope of each element, and the same by relaxation times, which treat every collision as resisting the flow. Tunnelling between modes gives 90% of it, or 0.37 W/(m K), which is left out of the shares of the heat above. Our own correction for the longest sound waves, which phono3py's mesh samples poorly, gives 2% of the conductivity. In grains of 100 nm, whose walls scatter every phonon, it is 0.41 W/(m K), or 100% as much. That includes 0.37 W/(m K) of tunnelling, which was calculated again with the walls' scattering added to the modes' widths. Of the heat in those grains, tunnelling aside, half is carried below 25 cm⁻¹ and nine tenths below 180, and the lowest three branches carry 68%. With tunnelling, the conductivity within such a grain is 0.41 W/(m K) along a, 0.41 along b and 0.41 along c. Tunnelling isn't calculated again for the mean values without four-phonon scattering and with one isotope of each element, but is held at 0.37 W/(m K).", "By the fitted force constants, the lowest optical mode at Γ is 36 cm⁻¹, with 35% of its kinetic energy on Rb, 35% on Ho and 27% on F (15% on F1); and the lowest mode of the waves that double the cell, at q = (1/2, 0, 0), is 22 cm⁻¹, with 61% of its kinetic energy on F (25% on F3 and 23% on F2) and 31% on Rb. Under 40 cm⁻¹ the fit can be off by tens of cm⁻¹, and can hide a weak instability. A mode can be low because its atoms are heavy, so these shares needn't show which atom is held most loosely.", "At 600 K its phonons are strongly damped. Heat then also shifts their frequencies, which is left out, and can change the value by a third or more. The 4f levels of Ho, which scatter phonons and hold heat in a real crystal, are left out.", "A separate calculation of its harmonic spectrum, by frozen waves, found no imaginary mode at its own wavevectors."]}, "run_times": {"this_property": ["Drawing of randomly displaced supercells: 1 s on 4 vCPUs (AMD EPYC).", "Our DFT code, r²SCAN single point, 74 runs: from 8 s (80 atoms, 2 k-points) to 28 s (100 atoms, 6 k-points) on 16 vCPUs (AMD EPYC), summing to 18 min.", "Our DFT code, r²SCAN DFPT permittivity and Born charges with their ground state (20 atoms, 24 k-points): 85 s on 16 vCPUs (AMD EPYC).", "phono3py and FourPhonon, phonon Boltzmann transport with three-phonon scattering and randomly sampled four-phonon processes, after a fit of force constants to given forces (20 atoms, 315 three-phonon q-points): 4.8 min on 16 vCPUs (AMD EPYC).", "Together these used 6.5 vCPU-hours."]}}